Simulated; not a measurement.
{"formula": "Mn3Pt12Sb", "space_group": "P4/mmm", "property": "magnetic ground state among collinear orders", "method": {"name": "r²SCAN", "program": "dft", "known_error": "On metals of V to Ni other than oxides and halides in our tests, it told rightly whether a magnet has a net moment or is an antiferromagnet in 82 of 96, made strong magnets' net moments 14% too large on average, and gave moments to 13 of 22 that have no magnetic order. Its competing phases and elements may have used any of our builds. Put on one zero, their energies agreed within 0.13 meV per atom in nine of ten, but about one magnetic run in fifty ended in another state."}, "notes": ["The moments are spins alone, and a site's is that within a sphere whose radius is about 0.4 of its atom's shortest bond.", "A label such as Mn1 counts that element's sites, in the structure's order.", "The values with spin–orbit coupling rest on a further run, with no atom moved and the spins started along c. All the others leave it out.", "Plain r²SCAN's moments in the antiferromagnetic metals that we tested were about right where the measured ones are large, but 1 to 2 μB too high where those are about 2 μB or less. Plain r²SCAN also gives moments, small or large, to many metals that have no magnetic order."], "caution": "Some of these results are doubtful; see the notes after them.", "values": {"magnetic_order": "antiferromagnetic", "kind_of_order_is_decided_in_this_method": false, "net_moment_μB_per_formula_unit": 0.0, "site_moments_μB": {"Mn1": [4.06, -4.06], "Mn2": [4.12, -4.12], "Pt1": [0.24, -0.24], "Pt3": [0.18, -0.18], "Pt4": [0.23, -0.23], "Pt5": [0.1, -0.1]}, "with_spin_orbit": {"sizes_of_spin_moments_μB": {"Mn": 4.08, "Pt": {"from": 0.0, "to": 0.2}}}, "without_it_on_the_same_k_points": {"sizes_of_spin_moments_μB": {"Mn": 4.1, "Pt": {"from": 0.0, "to": 0.23}}}, "list_of_orders": [{"order": "the ground state's order (spins opposed in none of the Mn1–Mn2 pairs at 3.86 Å, none of the Mn1–Mn1 pairs at 3.94 Å and all of the Mn2–Mn2 pairs at 8.15 Å)", "energy_meV_per_magnetic_atom": -0.7}, {"order": "parallel spins", "energy_meV_per_magnetic_atom": 0}, {"order": "spins opposed in half of the Mn1–Mn2 pairs at 3.86 Å, none of the Mn1–Mn1 pairs at 3.94 Å and all of the Mn2–Mn2 pairs at 8.15 Å", "energy_meV_per_magnetic_atom": 24}, {"order": "spins opposed in all of the Mn1–Mn2 pairs at 3.86 Å, half of the Mn1–Mn1 pairs at 3.94 Å and all of the Mn2–Mn2 pairs at 8.15 Å", "energy_meV_per_magnetic_atom": 27}]}, "structure": {"cell": {"a": 3.94, "c": 15.841}, "sites": [["Mn", "1a", 0, 0, 0], ["Mn", "2g", 0, 0, 0.2432], ["Pt", "1c", 0.5, 0.5, 0], ["Pt", "1d", 0.5, 0.5, 0.5], ["Pt", "2h", 0.5, 0.5, 0.2452], ["Pt", "4i", 0, 0.5, 0.1221], ["Pt", "4i", 0, 0.5, 0.3672], ["Sb", "1b", 0, 0, 0.5]], "relaxed_in": "r²SCAN", "starting_structure": "a calculated one from the Alexandria database"}, "ground_state": {"method": "r²SCAN", "program": "dft", "energy_above_hull_meV_per_atom": 24}, "notes_on_the_results": {"notes": ["By their coarse meshes of k-points, the list's energies can be several meV off.", "The magnetic order is undecided, since the lowest states are too close to rank with confidence. One of them has a net moment of 14.3 μB per formula unit, and the values are for another. Spins are parallel out to 7.88 Å, and opposed in all of the Mn2–Mn2 pairs at 8.14 Å and in none at 8.65 Å. The spins form (001) layers 3.9 to 8.1 Å apart, three up and three down.", "This is the lowest state found from 15 collinear starts. The list's distances and energies, per Mn, are from rougher runs with fewer k-points, on the structure relaxed from parallel spins. With the two compared states relaxed and with the full k-points, this state lies 2.1 meV per Mn below parallel spins. The list leaves out further states, from +30 up."]}}